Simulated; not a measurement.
{"formula": "Sr3CaMn2Ti2O12", "space_group": "Cmm2", "property": "refractive index and optical absorption", "method": {"name": "r²SCAN+U by independent particles, moved to HSE06's gap, without excitons, local fields, phonons or spin–orbit coupling", "program": "dft", "known_error": "We have no test on magnets, and in our tests on 54 other crystals with direct gaps over 1.2 eV, it missed the refractive index measured below the gap by 3% on average."}, "notes": ["The onsets share the error of HSE06's gap. In our tests on 44 magnetic insulators of 3d metals, HSE06 missed the measured gap, mostly an edge of absorption, by 0.7 eV on average, and was usually too wide.", "The remaining notes are on the crystal's structure and ground state.", "In our tests on oxides, the gap in r²SCAN with a U missed measured ones by 0.5 eV on average, and was about as often too wide as too narrow.", "r²SCAN+U can choose the wrong magnetic order, or give one to a crystal that really has none."], "caution": "Some of these results are doubtful; see the notes after them.", "values": {"refractive_index_at_long_wavelengths": 2.37, "electronic_permittivity": 5.62, "refractive_index_at_589_nm": 2.56, "refractive_index_at_589_nm_by_polarisation": {"along a": 2.56, "along b": 2.57, "along c": 2.56}, "birefringence_at_long_wavelengths": 0.002, "birefringence_at_589_nm": 0.006, "abbe_number": null, "onset_of_direct_absorption_at_1_per_μm_eV": 2.52, "onset_above_band_gap_eV": 0.54, "onset_of_direct_absorption_at_10_per_μm_eV": 2.91, "direct_absorption_at_589_nm_per_μm": 0, "efficiency_of_an_ideal_solar_cell_0.5_μm_thick_by_direct_absorption_percent": 9.5}, "structure": {"cell": {"a": 10.861, "b": 10.862, "c": 7.679}, "sites": [["Sr", "4d", 0.2474, 0, 0], ["Sr", "4d", 0.2478, 0, 0.4951], ["Sr", "4e", 0, 0.2476, -0.0006], ["Ca", "4e", 0, 0.2429, 0.4895], ["Mn", "2a", 0, 0, 0.2483], ["Mn", "2a", 0, 0, 0.7453], ["Mn", "4c", 0.25, 0.25, 0.2484], ["Ti", "2b", 0, 0.5, 0.249], ["Ti", "2b", 0, 0.5, 0.7455], ["Ti", "4c", 0.25, 0.25, 0.7445], ["O", "2a", 0, 0, 0.4973], ["O", "2a", 0, 0, 0.9998], ["O", "2b", 0, 0.5, 0.4972], ["O", "2b", 0, 0.5, 0.9996], ["O", "4c", 0.25, 0.25, 0.003], ["O", "4c", 0.25, 0.25, 0.4935], ["O", "8f", 0.1219, 0.1234, 0.7448], ["O", "8f", 0.123, 0.1259, 0.2526], ["O", "8f", 0.1254, 0.3742, 0.7469], ["O", "8f", 0.1267, 0.372, 0.251]], "relaxed_in": "r²SCAN+U (U = 1.7 eV on Mn and 1.4 eV on Ti)", "starting_structure": "a calculated one from the Materials Project"}, "ground_state": {"method": "r²SCAN+U", "program": "dft", "energy_above_hull_meV_per_atom": 28, "magnetic_order": "ferrimagnetic"}, "notes_on_the_results": {"notes": ["Every transition is moved up by 1.04 eV, which makes the least direct gap 1.97 eV, as in HSE06. That is also its band gap. The calculated cell is nearly 2 copies of a smaller one, whose bands it folds together, so the least direct gap here may be an indirect gap of that smaller cell.", "The transition across r²SCAN+U's least direct gap, at Γ in this cell's folded zone, is forbidden or nearly so: its Kane energy 2|p|²/m is under 0.01 eV. The first transition at that point whose mean Kane energy is 1 eV or more lies 0.54 eV higher.", "Direct absorption that is under 1 per μm, but can still matter in a thick piece, begins at the least direct gap of 1.97 eV.", "The polarisations' onsets lie close together: their spread, from where one reaches 1 per μm to where all do, is 0.01 eV.", "Up to 9 eV, the mean ε₂, smoothed by 0.1 eV, has peaks of 3.3 at 3.1 eV, 7.6 at 5.2 eV and 7.8 at 5.9 eV.", "The mean index rises by 0.3090 from 656 to 486 nm, for an Abbe number of 5.1, which doesn't count, since the crystal absorbs at or near those wavelengths.", "Sunlight (AM1.5G) offers 15.2 mA/cm² above the band gap of 1.97 eV, of which a film 500 nm thick on a mirror, with no reflection at its front, absorbs 6.3. With only the radiative loss of a perfect absorber with that gap, a film's efficiency would be 9.5%. That is as uncertain as the absorption near the edge.", "The shift exceeds the gap that it corrects, so the strength of the absorption near the edge is uncertain. Where that absorption is strong, the index is uncertain too, even at long wavelengths. In a magnet one shift for all transitions is crude, and those within an ion's own shell, which colour many such crystals, are missing."]}, "run_times": {"this_property": ["HSE06 single point with band energies (40 atoms, 3×3×3 k-mesh, bands at 4 k-points, spin-polarised): 86 s on 32 vCPUs (AMD EPYC).", "r²SCAN+U single point with independent-particle optics (40 atoms, 96 k-points, 24-point k-mesh for the optics, 354 bands, k·p interpolation between the k-points, spin-polarised): 3.6 min on 16 vCPUs (AMD EPYC).", "r²SCAN+U single point with independent-particle optics (40 atoms, 96 k-points, 1 k-point for the optics, 129 empty bands, spin-polarised): 3.0 min on 16 vCPUs (AMD EPYC).", "Together these used 2.5 vCPU-hours."]}}